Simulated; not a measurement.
{"formula": "DyMnO3", "space_group": "P6_3cm", "property": "band gap", "method": {"name": "HSE06, without phonons or spin–orbit coupling", "program": "our DFT code", "known_error": "In our tests on 44 magnetic insulators of 3d metals, HSE06 missed the measured gap, mostly an edge of absorption, by 0.7 eV on average, and was usually too wide."}, "notes": ["Real 4f levels can lie within the gap, and absorb light below it.", "Excitations within a partly filled d shell can absorb light far below this gap.", "The remaining notes are on the crystal's structure and ground state.", "Dy is calculated as trivalent, with its 4f electrons held in the core, so their moment and levels are left out. Its PAW file is pslibrary's, regenerated with an added f projector that was set by agreement with VASP.", "r²SCAN+U can choose the wrong magnetic order, or give one to a crystal that really has none."], "caution": "The crystal's structure or ground state is in some doubt; see the notes after the results.", "values": {"band_gap_eV": 2.6, "gap_type": "direct", "valence_top_at": "Γ", "conduction_bottom_at": "Γ", "least_direct_gap_eV": 2.6, "sizes_of_the_largest_moments_within_atomic_spheres_μB": {"Mn": 3.26}}, "structure": {"cell": {"a": 6.133, "c": 11.438}, "sites": [["Dy", "2a", 0, 0, 0], ["Dy", "4b", "1/3", "2/3", 0.0454], ["Mn", "6c", 0.3337, 0, 0.276], ["O", "2a", 0, 0, 0.2995], ["O", "4b", "1/3", "2/3", 0.2559], ["O", "6c", 0.3058, 0, 0.1127], ["O", "6c", 0.3602, 0, 0.439]], "relaxed_in": "r²SCAN+U (U = 1.7 eV on Mn)", "starting_structure": "a calculated one from the Materials Project"}, "ground_state": {"method": "r²SCAN+U", "program": "our DFT code", "energy_above_hull_meV_per_atom": 0, "band_gap_eV": 1.31, "magnetic_order_without_4f_moments": "ferrimagnetic", "kind_of_order_is_decided_in_this_method": false}, "notes_on_the_results": {"notes": ["Both edges belong to the majority spin.", "The remaining notes are on the crystal's structure and ground state.", "The magnetic order is undecided, since the lowest states are too close to rank with confidence.", "The gap depends on the order: in r²SCAN+U and on the same k-points, another state, with opposed spins and no net moment, has a gap that is 0.06 eV wider."]}, "run_times": {"this_property": ["Our DFT code, HSE06 single point with band energies (30 atoms, 24 k-points, bands at 3 k-points, spin-polarised): 13 min on 16 vCPUs (AMD EPYC)."]}}